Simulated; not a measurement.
{"formula": "Mg4P6N12S", "space_group": "I-43m", "property": "point defect", "of": {"defect": "interstitial S"}, "method": {"name": "DD-RSH-CAM supercell at one k-point, with the atoms held where r²SCAN left them after a search in PBEsol, and corrected for its size", "program": "VASP 6.6.1, with our DFT code for the band gap and the permittivities, and pydefect 0.10.1 for the correction", "known_error": "This sort of defect wasn't checked systematically, but donors' levels deeper than 0.1 eV were 0.4 eV from measured ones on average, and anion vacancies' 0.2 eV."}, "notes": ["Each charge's spin was chosen at a k-point that splits degenerate levels, and in PBEsol unless another came close there, so a higher one may be the true one. Only its likeliest places were calculated, so a lower one may have been missed. Only the nearest neighbours are listed, so longer bonds may be left out.", "The remaining notes are on the crystal's structure and ground state.", "The gap in r²SCAN is typically 20 to 30% too narrow, by our tests."], "caution": "Some of these results are doubtful; see the notes after them.", "structure": {"cell": {"a": 8.285}, "sites": [["Mg", "8c", 0.1713, 0.1713, 0.1713], ["P", "12d", 0.25, 0.5, 0], ["N", "24g", 0.1428, 0.1428, 0.4173], ["S", "2a", 0, 0, 0]], "relaxed_in": "r²SCAN", "starting_structure": "a measured one from the Crystallography Open Database"}, "values": {"host_band_gap_eV": 7.56, "stable_charges": [3, 2, 1, 0, -1, -2], "transition_levels": [{"charges": "+3/+2", "above_valence_band_eV": 0.49, "below_conduction_band_eV": 7.07}, {"charges": "+2/+1", "above_valence_band_eV": 0.49, "below_conduction_band_eV": 7.07}, {"charges": "+1/0", "above_valence_band_eV": 1.78, "below_conduction_band_eV": 5.78}, {"charges": "0/-1", "above_valence_band_eV": 5.44, "below_conduction_band_eV": 2.13}, {"charges": "-1/-2", "above_valence_band_eV": 5.8, "below_conduction_band_eV": 1.76}]}, "ground_state": {"method": "r²SCAN", "program": "our DFT code", "energy_above_hull_meV_per_atom": 0, "magnetic_order": "none"}, "notes_on_the_results": {"notes": ["Charges from +4 to −2 were calculated, in a supercell of 92 atoms whose images lie 11.7 Å apart. There, at one mean-value k-point, away from Γ, VASP relaxed 34 defect structures with PBEsol, and then, with r²SCAN, the best at each charge that the defect held. A relaxation stops, often at its first step in the second functional, once it is predicted to gain under 4 meV more in the first or 8 meV in the second, and that gain is counted. One that runs out of steps may have up to 50 meV left. The size correction (after Kumagai and Oba) uses a static permittivity of 7.4.", "VASP then ran DD-RSH-CAM on seven of the defect's structures and on the perfect cell, with the atoms held. Those are the states that were stable in r²SCAN or might become so, and the hybrid hasn't tested any other charge. The valence-band top is the perfect cell's highest level, moved by r²SCAN's step from its k-point to the true top, and the gap of 7.6 eV is DD-RSH-CAM's by our DFT code. DD-RSH-CAM's share of exact exchange falls from 100% at short range to 27% at long range, which is the inverse of the crystal's electronic permittivity, and is half way between at 0.4 Å.", "As the Fermi level rises through the gap, the defect's charge goes from +3 to +2, then +1, then 0, then −1, then −2. (+3/+2) lies 0.49 eV above the valence-band top and 7.07 eV below the conduction-band bottom. (+2/+1) lies 0.49 eV above the valence-band top and 7.07 eV below the conduction-band bottom. (+1/0) lies 1.78 eV above the valence-band top and 5.78 eV below the conduction-band bottom. (0/−1) lies 5.44 eV above the valence-band top and 2.13 eV below the conduction-band bottom. (−1/−2) lies 5.80 eV above the valence-band top and 1.76 eV below the conduction-band bottom.", "Counting from the valence-band top, the study from r²SCAN's energies, in HSE06's gap of 6.4 eV, has (+1/0) at 1.05 eV; (0/−1) at 4.42 eV; (−1/−2) at 4.85 eV. That puts (+1/0) 5.30 eV, (0/−1) 1.94 eV and (−1/−2) 1.50 eV below HSE06's conduction-band bottom.", "At a charge of −2, it has 4 Mg at 2.42 Å, 1 S at 2.81 Å and 3 N at 2.83 Å, and one S atom has moved 0.7 Å away from it. At a charge of −1, with one unpaired electron and 90% of the atoms' spin on two S, it has 3 Mg at 2.29 to 2.44 Å and 1 S at 2.56 Å, and one S atom has moved 1.4 Å away from it. At a charge of 0, it has 1 S at 2.09 Å and 3 Mg at 2.35 to 2.51 Å, and one S atom has moved 1.2 Å away from it. At a charge of +1, with one unpaired electron and 84% of the atoms' spin on two S, it has 1 S at 2.00 Å and 1 Mg at 2.42 Å, and one S atom has moved 1.1 Å away from it. At a charge of +2, it has 2 N at 1.77 to 1.85 Å, and one Mg atom has moved 0.8 Å away from it.", "At a charge of +4, DD-RSH-CAM leaves a force of 1.3 eV/Å, net of any in the perfect cell, on an atom of a localised state that misses being stable by 0.34 eV, so that state might gain up to some tenths of an eV by relaxing.", "The charge +2 is stable by only 0.01 eV, which is within this method's error, so it may not be stable at all. In the study in r²SCAN, the last hole at a charge of +3 and +2 is bound hardly more deeply, if at all, than one that traps itself in the perfect crystal, which gains 0.41 eV with its self-interaction avoided. So it may belong or pass to the host, and those charges may not be stable."]}, "run_times": {"this_property": ["Our DFT code, r²SCAN DFPT permittivity and Born charges with their ground state (23 atoms, 32 k-points, further k-points of its own for the field's response): 8 s on 16 vCPUs (AMD EPYC).", "Our DFT code, RPA@r²SCAN dielectric matrix at one q-point with its ground state (23 atoms, 2 k-points, 1,186 empty bands, 150 eV screening cutoff): 33 s on 16 vCPUs (AMD EPYC).", "Our DFT code, DD-RSH-CAM single point (23 atoms, 3×3×3 k-mesh): 33 s on 16 vCPUs (AMD EPYC).", "Our DFT code, DD-RSH-CAM's screened stand-in single point with band energies (23 atoms, 3×3×3 k-mesh, bands at 2 k-points): 46 s on 16 vCPUs (AMD EPYC).", "Our DFT code, r²SCAN single point (23 atoms, 32 k-points): 11 s on 4 vCPUs (AMD EPYC).", "Our DFT code, HSE06 single point with band energies (23 atoms, 3×3×3 k-mesh, bands at 2 k-points): 33 s on 16 vCPUs (AMD EPYC).", "Our DFT code, r²SCAN single point with band energies (23 atoms, 4×4×4 k-mesh, bands at 4 k-points): 13 s on 4 vCPUs (AMD EPYC).", "Our DFT code, r²SCAN DFPT Γ-point phonons, permittivity and Born charges with their ground state (23 atoms, 32 k-points, further k-points of its own for the field's response): 92 s on 16 vCPUs (Intel Xeon).", "pydefect, finite-size charge corrections, 39 runs: 2 to 4 s each on 4 vCPUs, summing to 96 s.", "Its runs, timed or not, include those on the perfect crystal, and the semilocal search for the defect's structures."]}}